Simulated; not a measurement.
{"series": "Permittivity and gap: perovskite SrMO₃ with 1 Mg for M and 2 Ta for M in 8 formula units, in the lowest arrangement found, stress-free", "what_changes": "M", "about": "These values are gathered from the members' own records, and the series may have further members that aren't given here. A pair of members is compared in the methods that have both. The methods disagree on it if two put it in opposite orders, each by more than any stated margin, and it's otherwise too close to tell if one is within that margin. Signs are counted likewise. A percentage is null where the mean size is within the margin. Agreement between methods doesn't show that they're right.", "quantities": [{"quantity": "1000 over the mean static permittivity", "methods_and_checks": [{"for": ["Hf", "Zr"], "about": "DFT in VASP at 0 K, in small ordered cells, from structures that the learned potential PET-MAD proposed. Each functional has its own relaxations. A ferroelectric cell's permittivity is that of one frozen domain. So a dopant or strain that makes it more polar can lower it here, and yet raise it at room temperature, by bringing the Curie point nearer. No such permittivity has a check against measurements. Of the checks against measurements that bear on such cells, r²SCAN+rVV10 passed 2 and missed 1, as the members' records say. It missed the check of changes with doping and alloying. A doped cell is one arrangement in one shape of cell, either of which can decide the sign of a change."}, {"for": ["Ti"], "about": "DFT in VASP at 0 K, in small ordered cells, from structures that the learned potential PET-MAD proposed. Each functional has its own relaxations. A ferroelectric cell's permittivity is that of one frozen domain. So a dopant or strain that makes it more polar can lower it here, and yet raise it at room temperature, by bringing the Curie point nearer. No such permittivity has a check against measurements. Of the checks against measurements that bear on such cells, r²SCAN+rVV10 passed 2 and missed 3, as the members' records say. It missed the check of changes with doping and alloying. A doped cell is one arrangement in one shape of cell, either of which can decide the sign of a change. Undoped SrTiO₃ is slightly ferroelectric here in r²SCAN+rVV10 and PBEsol, but not in the LDA, so a change that undoes this can raise its permittivity. The real crystal isn't polar even when cold, because of its ions' quantum motion, which is left out here."}], "members": [{"member": "Hf", "note": "As the cell repeats, its added Mg and Ta atoms form endless sheets of sites under 4 Å apart.", "r²SCAN+rVV10": 32.1, "PBEsol": 29.6, "LDA": 32.2}, {"member": "Ti", "note": "As the cell repeats, its added Mg and Ta atoms form endless sheets of sites under 4 Å apart. By formal charges, its ions' shifts give a polarisation in µC/cm² of 5.4 in r²SCAN+rVV10, 6.6 in PBEsol and 4.2 in the LDA. Its own record lists a doubt."}, {"member": "Zr", "note": "As the cell repeats, its added Mg and Ta atoms form endless sheets of sites under 4 Å apart.", "r²SCAN+rVV10": 26.7, "PBEsol": 24.9, "LDA": 27.9}]}, {"quantity": "the permittivity between fields of ±1 MV/cm along the most polarisable axis", "methods_and_checks": [{"for": ["Hf", "Zr"], "about": "DFT in VASP at 0 K, in small ordered cells, from structures that the learned potential PET-MAD proposed. Each functional has its own relaxations. For such cells it has no check against measurements. A doped cell is one arrangement in one shape of cell, either of which can decide the sign of a change."}, {"for": ["Ti"], "about": "DFT in VASP at 0 K, in small ordered cells, from structures that the learned potential PET-MAD proposed. Each functional has its own relaxations. Of the checks against measurements that bear on such cells, r²SCAN+rVV10 passed none and missed 1, as the members' records say. A doped cell is one arrangement in one shape of cell, either of which can decide the sign of a change."}], "members": [{"member": "Hf", "note": "As the cell repeats, its added Mg and Ta atoms form endless sheets of sites under 4 Å apart.", "r²SCAN+rVV10": 31.9, "PBEsol": 34.5, "LDA": 31.7}, {"member": "Ti", "note": "As the cell repeats, its added Mg and Ta atoms form endless sheets of sites under 4 Å apart. The field switches it in r²SCAN+rVV10 and PBEsol. Its own record lists a doubt."}, {"member": "Zr", "note": "As the cell repeats, its added Mg and Ta atoms form endless sheets of sites under 4 Å apart.", "r²SCAN+rVV10": 39.0, "PBEsol": 42.3, "LDA": 37.4}]}, {"quantity": "the gap, in eV", "methods_and_checks": ["DFT in VASP at 0 K, in small ordered cells, from structures that the learned potential PET-MAD proposed. Each functional has its own relaxations, but for the hybrids and any G₀W₀, which are on the r²SCAN+rVV10 structures. Of the checks against measurements that bear on such cells, HSE06 passed 1 and missed none, as the members' records say. A doped cell is one arrangement in one shape of cell, either of which can decide the sign of a change."], "members": [{"member": "Hf", "note": "As the cell repeats, its added Mg and Ta atoms form endless sheets of sites under 4 Å apart.", "r²SCAN+rVV10": 4.0, "PBEsol": 3.48, "LDA": 3.43, "HSE06": 5.06, "dielectric-dependent hybrid": 5.57}, {"member": "Ti", "note": "As the cell repeats, its added Mg and Ta atoms form endless sheets of sites under 4 Å apart. Its own record lists a doubt.", "r²SCAN+rVV10": 2.43, "PBEsol": 2.11, "LDA": 2.05, "HSE06": 3.56, "dielectric-dependent hybrid": 3.68}, {"member": "Zr", "note": "As the cell repeats, its added Mg and Ta atoms form endless sheets of sites under 4 Å apart.", "r²SCAN+rVV10": 3.81, "PBEsol": 3.3, "LDA": 3.28, "HSE06": 4.86, "dielectric-dependent hybrid": 5.32}], "agreement": {"margin": 0.02, "all methods": {"on_each_member's_sign": {"agree": 3, "disagree": 0}, "on_each_pair's_order": {"agree": 3, "disagree": 0}}, "PBEsol against r²SCAN+rVV10": {"on_each_member's_sign": {"agree": 3, "disagree": 0}, "on_each_pair's_order": {"agree": 3, "disagree": 0}, "mean_difference": -0.45, "mean_absolute_difference_as_percent_of_the_mean_size": 13.2, "mean_absolute_difference_in_changes_between_members_as_percent_of_their_mean_size": 12.7}, "LDA against r²SCAN+rVV10": {"on_each_member's_sign": {"agree": 3, "disagree": 0}, "on_each_pair's_order": {"agree": 3, "disagree": 0}, "mean_difference": -0.493, "mean_absolute_difference_as_percent_of_the_mean_size": 14.5, "mean_absolute_difference_in_changes_between_members_as_percent_of_their_mean_size": 12.1}, "HSE06 against r²SCAN+rVV10": {"on_each_member's_sign": {"agree": 3, "disagree": 0}, "on_each_pair's_order": {"agree": 3, "disagree": 0}, "mean_difference": 1.08, "mean_absolute_difference_as_percent_of_the_mean_size": 31.6}, "dielectric-dependent hybrid against r²SCAN+rVV10": {"on_each_member's_sign": {"agree": 3, "disagree": 0}, "on_each_pair's_order": {"agree": 3, "disagree": 0}, "mean_difference": 1.44, "mean_absolute_difference_as_percent_of_the_mean_size": 42.3, "mean_absolute_difference_in_changes_between_members_as_percent_of_their_mean_size": 20.4}}}]}